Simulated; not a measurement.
{"formula": "Al2Se3", "space_group": "Cc", "property": "electric field gradients and quadrupole couplings", "method": {"name": "r²SCAN+rVV10", "program": "dft", "known_error": "In our tests on 74 crystals, 83 quadrupole couplings of various elements lay typically 10% from the measured ones, and within 25% four times in five, though small ones can be far off."}, "notes": ["The gradients are for atoms at rest. Vzz is the tensor's principal value of largest size. A coupling is the size of eQVzz/h, for the isotope's tabulated quadrupole moment Q (Stone, IAEA, INDC(NDS)-0833, 2021). A site's number counts its element's sites in the structure's order.", "The remaining notes are on the crystal's structure and ground state.", "A crystal with this formula and space group has been made, but this one began from another, predicted structure, and needn't have the same arrangement of atoms.", "The gap in r²SCAN+rVV10 is typically 20 to 30% too narrow, by our tests."], "caution": "The crystal's structure or ground state is in some doubt; see the notes after the results.", "structure": {"cell": {"a": 6.68, "b": 11.725, "c": 6.656, "beta": 108.64}, "sites": [["Al", "4a", 0, 0.0847, 0], ["Al", "4a", 0.0314, 0.2525, 0.5026], ["Se", "4a", 0.1352, 0.4152, 0.3644], ["Se", "4a", 0.1457, 0.2542, 0.8877], ["Se", "4a", 0.1586, 0.0792, 0.3837]], "relaxed_in": "r²SCAN+rVV10", "starting_structure": "a calculated one from the Alexandria database"}, "values": {"sites": {"Al1": {"Vzz_1e21_V_per_m2": -1.97, "asymmetry": 0.25, "Vzz_axis": "towards a neighbouring Se", "isotope": "27Al", "quadrupole_coupling_size_MHz": 6.97, "highest_NQR_line_MHz": 2.06}, "Al2": {"Vzz_1e21_V_per_m2": -1.85, "asymmetry": 0.24, "Vzz_axis": "towards a neighbouring Se", "isotope": "27Al", "quadrupole_coupling_size_MHz": 6.55, "highest_NQR_line_MHz": 1.94}, "Se1": {"Vzz_1e21_V_per_m2": -20.9, "asymmetry": 0.5}, "Se2": {"Vzz_1e21_V_per_m2": -16.6, "asymmetry": 0.06}, "Se3": {"Vzz_1e21_V_per_m2": -15.0, "asymmetry": 0.04}}}, "ground_state": {"method": "r²SCAN+rVV10", "program": "dft", "energy_above_hull_meV_per_atom": 5, "magnetic_order": "none"}, "notes_on_the_results": {"notes": ["By Löwdin's projections, Al1's p orbital along the axis of Vzz holds 0.58 electrons, and the two across it 0.54 each on average; Al2's p orbital along the axis of Vzz holds 0.57 electrons, and the two across it 0.54 each on average. These counts move charge from anions to cations, so they compare only between sites with like neighbours, and to about 0.03 electron. In our tests an imbalance of under 0.2 electron followed the gradient poorly.", "The remaining notes are on the crystal's structure and ground state.", "The crystal lies 5 meV per atom above another structure of this formula, one built by analogy with a form of GaCrSe₃, in space group Pnma."]}, "run_times": {"this_property": ["r²SCAN+rVV10 single point with electric field gradients (10 atoms, 180 k-points): 13 s on 16 vCPUs (AMD EPYC).", "r²SCAN+rVV10 single point (10 atoms, 180 k-points): 13 s on 16 vCPUs (AMD EPYC).", "Together these used 6.9 vCPU-minutes."]}}